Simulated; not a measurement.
{"formula": "LiTbO2", "space_group": "Pnma", "property": "surface energy and band edges", "of": {"face": "(1 0 0)", "termination": "O, with Tb at 0.71 Å beneath it as cut"}, "method": {"name": "r²SCAN on a slab, with HSE06 for the band edges that are marked so", "program": "our DFT code", "known_error": "In our tests on ten faces, ionisation energies were on average 0.4 eV off in HSE06 and 0.8 in r²SCAN, and up to 1.1 and 1.7 too low (MgO), and seven faces' affinities 0.3 and 0.4 eV off on average, and up to 0.9 and 1.2; the surface energy is untested."}, "notes": ["The band edges are the crystal's own, and leave out the face's states in the gap.", "The cut breaks 11.2 Tb–O (2.22 Å) bonds per nm², for the two new faces together.", "The band edges leave out the 4f levels of Tb, which may really lie in the gap and set the ionisation energy or the affinity.", "The slab is bare and stoichiometric. A learned potential (PET-OMat) chose its cut and starting positions, from which r²SCAN relaxed it, with its middle held. A reconstruction may have been missed.", "The remaining notes are on the crystal's structure and ground state.", "Tb is calculated as trivalent, with its 4f electrons held in the core, so their moment and levels are left out. Its PAW file is pslibrary's, regenerated with an added f projector that was set by agreement with VASP.", "Tb's filled 4f level can really lie above the anions' bands, and narrow the gap greatly.", "The gap in r²SCAN is usually too narrow, unless a real 4f level lies inside it."], "caution": "The crystal's structure or ground state is in some doubt; see the notes after the results.", "values": {"surface_energy_J_per_m2": 1.42, "ionisation_energy_eV": 6.81, "electron_affinity_eV": 1.58, "ionisation_energy_hse06_eV": 7.51, "electron_affinity_hse06_eV": 1.28, "gap_at_face_eV": 4.02, "filled_surface_states_above_valence_top_eV": 0.7, "empty_surface_states_below_conduction_bottom_eV": 0.51, "tensile_surface_stress_averaged_over_directions_N_per_m": -0.5, "outer_atoms_move_out_from_slab_middle_A": {"O": -0.08}}, "structure": {"cell": {"a": 11.23, "b": 3.39, "c": 5.283}, "sites": [["Li", "4c", 0.0657, 0.25, 0.0961], ["Tb", "4c", 0.3596, 0.25, 0.0453], ["O", "4c", 0.0268, 0.25, 0.743], ["O", "4c", 0.2036, 0.25, 0.3029]], "relaxed_in": "r²SCAN", "starting_structure": "a calculated one from the Materials Project", "slab": {"atoms": 32, "thickness_A": 22.5, "surface_cell": {"a": 3.39, "b": 5.28, "gamma": 90.0}}}, "ground_state": {"method": "r²SCAN", "program": "our DFT code", "energy_above_hull_meV_per_atom": 0, "magnetic_order_without_4f_moments": "none"}, "notes_on_the_results": {"notes": ["Another cut of this face gives 1.43 J/m².", "The remaining notes are on the crystal's structure and ground state.", "Only estimates put some other structures of this formula higher, so one may still be lower. They rest on stored DFT results in VASP's r²SCAN, shifted by a fit to the scale of our DFT code's r²SCAN. Only the shift depends on structures that a learned potential relaxed."]}, "run_times": {"this_property": ["The learned potential PET-OMat, first guess at the structure, which DFT may not use (16 atoms): 8 s on 4 vCPUs (AMD EPYC).", "The learned potential PET-OMat, screening and relaxations of candidate slabs, 3 runs (at most 128 atoms): from 40 s (1 face) to 7.6 min (13 faces) on 16 vCPUs (AMD EPYC), summing to 9.9 min.", "Our DFT code, r²SCAN relaxation in a fixed cell, 2 runs (cell with vacuum): 89 s (32 atoms, 10 k-points, 5 steps) and 2.8 min (64 atoms, 6 k-points, 6 steps) on 4 vCPUs (Intel Xeon).", "Our DFT code, r²SCAN single point, 4 runs: from 8 s (16 atoms, 60 k-points) to 64 s (32 atoms, 12 k-points, cell with vacuum) on 4 vCPUs (Intel Xeon), summing to 2.5 min.", "Our DFT code, r²SCAN relaxation in a fixed cell, 5 runs (cell with vacuum): from 7 s (16 atoms, 20 k-points, 4 steps) to 54 s (96 atoms, 6 k-points, 6 steps) on 16 vCPUs (AMD EPYC), summing to 2.0 min.", "Our DFT code, r²SCAN relaxation in a fixed cell (16 atoms, 20 k-points, cell with vacuum, 5 steps): 27 s on 4 vCPUs (AMD EPYC).", "Our DFT code, r²SCAN single point, 4 runs (cell with vacuum): from 9 s (32 atoms, 24 k-points) to 39 s (96 atoms, 8 k-points) on 16 vCPUs (AMD EPYC), summing to 84 s.", "Our DFT code, r²SCAN single point, 7 runs: from 8 s (16 atoms, 12 k-points, cell with vacuum) to 31 s (32 atoms, 24 k-points, cell with vacuum) on 4 vCPUs (AMD EPYC), summing to 2.0 min.", "Our DFT code, r²SCAN single point with band energies, 4 runs (cell with vacuum): from 20 s (32 atoms, 24 k-points, bands at 37 k-points) to 69 s (96 atoms, 8 k-points, bands at 14 k-points) on 16 vCPUs (AMD EPYC), summing to 2.7 min.", "Our DFT code, r²SCAN single point with band energies, 2 runs (16 atoms, bands at 1 k-point): 8 s (24 k-points) and 9 s (32 k-points) on 4 vCPUs (AMD EPYC).", "Our DFT code, HSE06 single point with band energies (16 atoms, 24 k-points, bands at 5 k-points): 69 s on 16 vCPUs (AMD EPYC).", "Our DFT code, HSE06 single point, 4 runs (cell with vacuum): from 35 s (16 atoms, 12 k-points) to 48 min (64 atoms, 4 k-points) on 16 vCPUs (AMD EPYC), summing to 56 min.", "Together these used 20 vCPU-hours.", "These runs were for 4 cuts of its faces together."]}}